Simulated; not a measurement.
{"formula": "LaPd5Si2", "space_group": "Immm", "property": "optical response and colour of a metal", "method": {"name": "r²SCAN", "program": "dft", "known_error": "In our tests on 21 metals, its reflectance near 633 nm missed the measured one by 4 percentage points in the median, but by 19 to 28 in copper, TiN and AuAl₂, and in an earlier test by 38 in VN."}, "notes": ["The spectrum is that of independent particles, without local fields or spin–orbit coupling. The free electrons' damping isn't calculated, but taken as 0.1 eV. The transitions between bands are smeared by 0.1 eV, and their lifetimes, which would smooth peaks and dips, are left out.", "A reflectance is a flat surface's at normal incidence, and the colour is that of its mirror reflection in daylight. They and ε are means over polarisations. The film is free-standing and has that mean ε, and the sunlight is AM1.5G. The sphere is far smaller than the wavelength, and a value for a range is a mean over photon energy.", "r²SCAN misplaces the f levels of La, so the transitions from or to them are unreliable.", "The lowest plasmon is taken as the first energy at which ε₁ rises through zero with an ε₂ under 2, or under 5 if that zero is sharp. The strongest peak of energy loss can lie far higher. Over 8 eV ε₁ often grazes zero, so the plasmon can be many eV wide, and another zero could have counted. Its energy hasn't been tested against measurement."], "values": {"unscreened_plasma_energy_of_free_electrons_eV": 3.61, "least_unscreened_plasma_energy_over_polarisations_eV": 3.0, "polarisation_of_plasmon_and_onset": "along b", "lowest_plasmon_eV": 14.69, "interband_onset_eV": null, "reflectance_percent": {"450 nm": 50, "550 nm": 56, "633 nm": 58, "650 nm": 58}, "permittivity_at_633_nm": {"ε1": -4.5, "ε2": 19}, "interband_ε2": {"0.5 eV": 70, "0.75 eV": 47, "1 eV": 40, "1.25 eV": 33, "1.5 eV": 23, "2 eV": 18, "3 eV": 11, "5 eV": 6.3}, "plasmonic_quality_−ε1/ε2_at_633_nm": 0.24, "colour_CIELAB": {"L*": 79, "a*": 1, "b*": 5, "C*": 5}, "sunlight_absorbed_by_an_opaque_piece_percent": 40, "daylight_through_a_10_nm_film_percent": 28, "width_of_hyperbolic_range_eV": 0.0, "absorption_of_a_small_sphere_in_water_um2_per_um3": {"400 to 700 nm": 19, "700 to 1350 nm": 5.1}, "mean_interband_ε2_from_800_to_2500_nm": 40}, "structure": {"cell": {"a": 3.95, "b": 7.029, "c": 9.798}, "sites": [["La", "2a", 0, 0, 0], ["Pd", "2d", 0.5, 0, 0.5], ["Pd", "8l", 0, 0.1948, 0.3466], ["Si", "4j", 0.5, 0, 0.2587]], "relaxed_in": "r²SCAN", "starting_structure": "a calculated one from the Open Quantum Materials Database"}, "ground_state": {"method": "r²SCAN", "program": "dft", "energy_above_hull_meV_per_atom": 26, "magnetic_order": "none"}, "notes_on_the_results": {"notes": ["The free electrons' plasma energy is 3.61 eV (3.8 along a, 4.0 along b and 3.0 along c). The plasmon is given for light polarised along b, where the crystal conducts best. That polarisation's ε₁ first rises through zero at 3.66 eV, but with an ε₂ of 8.3 that is too damped to count as a plasmon. The lowest zero that is sharp, or has little loss, is the plasmon at 14.69 eV.", "For light polarised along b, the ε₂ of the transitions between bands is already over 1 at 0.3 eV, the lowest energy that is looked at, so no onset is given. A clear window, in which it stays under 1 just above the plasmon, is looked for only where the plasmon lies under 5 eV.", "At 633 nm, by axis, ε is 0.63 + 18i along a, −8.0 + 18i along b and −6.1 + 19i along c. Depending on the polarisation, it reflects 52% along a, 62% along b and 60% along c, a contrast of 10 points.", "The absorption of a small sphere of it in water has no strong, clear peak between 0.5 and 5 eV, but rises to 63 μm² per μm³ by 5 eV. The sphere's plasmon needs ε₁ near −3.5 and a small ε₂.", "From 3.66 eV to 5.92 eV, ε₁ is negative for one polarisation and positive for another, and that is the widest of several such stretches. But to count as hyperbolic it has to be larger in size than ε₂ in both, and no such range is 0.05 eV wide. Within that stretch it comes nearest at 4.20 eV, where ε is −1.2 + 6.9i along a, −2.4 + 7.6i along b and 1.4 + 6.9i along c."]}, "run_times": {"this_property": ["r²SCAN single point with independent-particle optics (8 atoms, 540 k-points, 78 empty bands, k·p interpolation between the k-points): 41 min on 4 vCPUs (AMD EPYC)."]}}